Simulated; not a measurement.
{"formula": "Ni2AsSe2", "space_group": "P6_3/mmc", "property": "electric field gradients and quadrupole couplings", "method": {"name": "r²SCAN+rVV10", "program": "our DFT code", "known_error": "In our tests on 74 crystals, 83 quadrupole couplings of various elements lay typically 10% from the measured ones, and within 25% four times in five, though small ones can be far off."}, "notes": ["The gradients are for atoms at rest. Vzz is the tensor's principal value of largest size. A coupling is the size of eQVzz/h, for the isotope's tabulated quadrupole moment Q (Stone, IAEA, INDC(NDS)-0833, 2021).", "The gradient at Ni is less sure than the known error says. In our repeats of gradients over 0.3 × 10²¹ V/m² that passed our other checks, our DFT code's and VASP's sizes differed by over a quarter at 17 of 48 sites of Ni and 12 of 44 of Ir, against 4% of all others."], "caution": "Some of these results are doubtful; see the notes after them.", "structure": {"cell": {"a": 3.594, "c": 14.903}, "sites": [["Ni", "4e", 0, 0, 0.1655], ["As", "2c", "1/3", "2/3", 0.25], ["Se", "4f", "1/3", "2/3", 0.5896]], "relaxed_in": "r²SCAN+rVV10", "starting_structure": "a guess, made by putting other elements into a structure that a learned potential had relaxed, and scaling its cell"}, "values": {"sites": {"Ni": {"Vzz_1e21_V_per_m2": 0.08, "asymmetry": 0.0, "isotope": "61Ni", "quadrupole_coupling_size_MHz": 0.323, "highest_NQR_line_MHz": 0.161}, "As": {"Vzz_1e21_V_per_m2": 11.6, "asymmetry": 0.0, "Vzz_axis": "along c", "isotope": "75As", "quadrupole_coupling_size_MHz": 87.1, "highest_NQR_line_MHz": 43.5}, "Se": {"Vzz_1e21_V_per_m2": 1.41, "asymmetry": 0.0}}}, "ground_state": {"method": "r²SCAN+rVV10", "program": "our DFT code", "energy_above_hull_meV_per_atom": 11, "magnetic_order": "none"}, "notes_on_the_results": {"notes": ["By Löwdin's projections, As's p orbital along the axis of Vzz holds 1.09 electrons, and the two across it 1.23 each on average. These counts move charge from anions to cations, so they compare only between sites with like neighbours, and to about 0.03 electron. In our tests an imbalance of under 0.2 electron followed the gradient poorly.", "At Ni and Se, a coarser mesh of k-points may change the gradient by up to a quarter, or by 0.04 × 10²¹ V/m² where it is small."]}, "run_times": {"this_property": ["Our DFT code, r²SCAN+rVV10 single point with electric field gradients, 2 runs (10 atoms): 14 s (1,500 k-points) and 17 s (3,174 k-points) on 16 vCPUs.", "Our DFT code, r²SCAN+rVV10 single point (10 atoms, 784 k-points): 45 s on 4 vCPUs (Intel Xeon).", "Together these used 11 vCPU-minutes."]}}